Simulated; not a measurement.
{"formula": "GdBiO2Br2", "space_group": "P4mm", "property": "effective masses", "method": {"name": "r²SCAN+rVV10 without spin–orbit coupling or phonons, as the bare bands' conductivity masses, averaged over each edge's carriers at 300 K", "program": "The DFT code and BoltzTraP2 26.3.1", "known_error": "We have no test on magnets, whose masses depend strongly on the functional."}, "notes": ["A carrier's mass is the harmonic mean over directions.", "The distance to the next band is the least at one k-point, among the states within 0.1 eV of the edge.", "Spin–orbit coupling on its heavy atoms can change the masses markedly.", "The moments are held in their order, which a real crystal may have lost at 300 K. Another order, even of nearly the same energy, can halve or double a heavy mass.", "The remaining notes are on the crystal's structure and ground state.", "Without spin–orbit coupling, a wide gap in r²SCAN+rVV10 of an oxide of Bi is typically within about 10% of the measured edge of absorption.", "With spin–orbit coupling a gap in r²SCAN+rVV10 is usually too narrow, so it needn't be nearer the real one than the gap without.", "r²SCAN+rVV10 can choose the wrong magnetic order, or give one to a crystal that really has none."], "caution": "The crystal's structure or ground state is in some doubt; see the notes after the results.", "structure": {"cell": {"a": 3.905, "c": 8.024}, "sites": [["Gd", "1a", 0, 0, 0], ["Bi", "1b", 0.5, 0.5, 0.3], ["O", "2c", 0.5, 0, 0.1478], ["Br", "1a", 0, 0, 0.5027], ["Br", "1b", 0.5, 0.5, 0.8128]], "relaxed_in": "r²SCAN+rVV10", "starting_structure": "a calculated one, made by putting other elements into a structure from the Materials Project or the Crystallography Open Database and relaxing it with the learned potential PET-OMat"}, "values": {"electron_mass_mₑ": 0.3, "electron_masses_by_direction_mₑ": {"in the ab plane": 0.26, "along c": 0.44}, "electron_density_of_states_mass_mₑ": 0.3, "effective_density_of_conduction_states_at_300_K_per_cm3": 4.2e+18, "distance_to_the_next_conduction_band_of_its_spin_eV": 1.01, "hole_mass_mₑ": 1.7, "hole_masses_by_direction_mₑ": {"in the ab plane": 1.2, "along c": 7.7}, "hole_density_of_states_mass_mₑ": 5.5, "effective_density_of_valence_states_at_300_K_per_cm3": 3.2e+20, "distance_to_the_next_valence_band_of_its_spin_eV": 0.0}, "ground_state": {"method": "r²SCAN+rVV10", "program": "dft", "energy_above_hull_meV_per_atom": 3, "magnetic_order": "antiferromagnetic"}, "notes_on_the_results": {"notes": ["Two bands of one spin meet at the valence top, to within 5 meV.", "The magnetic cell is twice as large as the crystal's primitive cell. That folds the bands, so the next band can be the same one, brought from another wavevector.", "The remaining notes are on the crystal's structure and ground state.", "The crystal's relaxation moved far from the starting structure."]}, "run_times": {"this_property": ["r²SCAN+rVV10 single point with band energies, 6 runs (12 atoms, 150 k-points, spin-polarised): from 21 s to 66 s (both of those: bands at 320 k-points) on 16 vCPUs, summing to 4.7 min.", "r²SCAN+rVV10 single point with band energies (12 atoms, 150 k-points, bands at 1 k-point, spin-polarised): 13 s on 4 vCPUs (AMD EPYC).", "BoltzTraP2, band interpolation and Boltzmann transport (12 atoms, 10 bands, 680 irreducible k-points): 19 s on 4 vCPUs (AMD EPYC).", "Together these used 77 vCPU-minutes."]}}